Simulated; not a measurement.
{"formula": "MnC6N2H4Br2", "space_group": "P2_1", "property": "a calculation that gave no result", "of": {"calculation": "the peeling of one layer"}, "method": {"name": "the peeling of one layer, for the crystal as relaxed in r²SCAN+rVV10", "program": "The DFT code for the ground state"}, "notes": ["Those differ slightly, which adds to the error of any difference between the runs, and can by itself fail a check.", "The remaining notes are on the crystal's structure and ground state.", "Without a U, the gap in r²SCAN+rVV10 of a compound with moments on an open d shell can be several times too narrow.", "r²SCAN+rVV10 can choose the wrong magnetic order, or give one to a crystal that really has none."], "structure": {"cell": {"a": 3.795, "b": 16.433, "c": 7.052, "beta": 96.02}, "sites": [["Mn", "2a", 0.0302, 0, 0.117], ["C", "2a", 0.012, 0.2368, 0.7314], ["C", "2a", 0.0002, 0.6656, 0.1563], ["C", "2a", 0.0488, 0.812, 0.1858], ["C", "2a", 0.0345, 0.3788, 0.5361], ["C", "2a", 0.0908, 0.2337, 0.5418], ["C", "2a", 0.0995, 0.3064, 0.4441], ["N", "2a", -0.035, 0.3817, 0.7187], ["N", "2a", 0.0077, 0.6091, 0.0598], ["H", "2a", 0.1096, 0.8164, 0.0393], ["H", "2a", 0.0422, 0.4366, 0.4628], ["H", "2a", 0.1435, 0.176, 0.4759], ["H", "2a", 0.1607, 0.3084, 0.2978], ["Br", "2a", 0.4326, 0.563, 0.6608], ["Br", "2a", 0.4851, 0.9389, 0.8885]], "relaxed_in": "r²SCAN+rVV10", "starting_structure": "a measured one from the Crystallography Open Database"}, "ground_state": {"method": "r²SCAN+rVV10", "program": "dft", "energy_above_hull_meV_per_atom": 248, "magnetic_order": "antiferromagnetic"}, "notes_on_the_results": {"notes": ["One of the crystal's layers was to be taken out into vacuum, but its magnetic electrons settled in another state than they have in the crystal, so the two energies can't be compared."]}, "run_times": {"this_calculation": ["r²SCAN+rVV10 single point, 2 runs (60 atoms, spin-polarised): 93 s (36 k-points) and 95 s (9 k-points, cell with vacuum) on 16 vCPUs (AMD EPYC).", "r²SCAN+rVV10 single point (60 atoms, 9 k-points, spin-polarised, cell with vacuum): 5.4 min on 32 vCPUs (AMD EPYC).", "Together these used 3.7 vCPU-hours."]}}